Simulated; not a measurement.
{"material": "amorphous SiO₂/largely crystalline HfO₂ with an oxide layer of 50% Mo and 50% Pr", "family": "dipole layers between amorphous silica and largely crystalline hafnia", "design": {"dopant": "Pr", "codopant": "Mo", "share": 50}, "added_cations_1e14_per_cm2": {"Mo": 3.63, "Pr": 3.63}, "method": "Learned potentials made this structure. NEP89 quenched the two films, and PET-MAD relaxed them, and then, with every mass set to 25 u, melted the middle of the stack at 5000 K, held it at 3200 K for 4.5 ps, cooled it to 1400 K in 9 ps and then to 100 K, and relaxed it. r²SCAN in our DFT code at 500 eV (PAW, Γ point, dipole correction) then relaxed it for up to 12 steps, towards 0.12 eV/Å. Atoms tagged 0 stayed where the potentials put them, and those tagged 2 moved as one body. The undoped stacks' and crystalline oxides' values were calculated beforehand in our DFT code, with the same PAW files. A threshold shift is the vacuum step of a blank, which is the same stack with a layer of HfO₂, less this stack's. The learned potential is poor for open 4f shells, so it melted La in place of Pr, and only the DFT relaxation tells the two apart. There Pr is trivalent, with its 4f electrons held in the core, so their levels are left out of the gap.", "check_against_measurements": "This method missed its check: for six elements, differences between mean shifts were 0.32 V off, where 0.25 was allowed and predicting no change gives 0.44. That supports a large change's direction, and not its size. The other quantities are unchecked. No measured shift was compared for Mo. No measured shift was compared for Pr.", "limits": "There is no silicon channel, gate metal or fixed charge, and the layer was put at the interface by hand. The potentials have no explicit long-range electrostatics. PET-MAD's energies favour large dipoles more than r²SCAN's do, so it probably exaggerates differences between layers. The slab's free faces can set its gap. The melt's height is fixed by an assumed volume for each oxide, which the added thickness mostly repeats.", "note": "This is one small glass. Its step scatters from glass to glass by 0.6 to 1.2 V, depending on the layer, so only the mean of many is a prediction. A state's shares are as our DFT code divides it among the atoms, and another division would give other shares.", "caution": "Some of these results are doubtful; see the notes after them.", "zero_of_the_shifts": "The blank only adds HfO₂ to HfO₂, which should shift nothing, yet its vacuum step lies 0.26 ± 0.05 V from that of the stack with no layer, for an unknown cause. So the zero of these shifts is unsure by about that much, and those from the blank were mostly more negative than the measured ones.", "threshold_shift_of_all_cells_V": {"mean": -0.447, "standard_error": 0.077, "cells": 127, "mean_from_the_stack_with_no_layer": -0.185}, "r2SCAN": {"vacuum_step_hafnia_less_silica_eV": -1.467, "slab_gap_eV": 1.912, "highest_filled_state_shares": {"O": 0.94, "Si": 0.04, "Hf": 0.0, "Pr": 0.01, "Mo": 0.01}, "lowest_empty_state_shares": {"O": 0.37, "Si": 0.01, "Hf": 0.02, "Pr": 0.01, "Mo": 0.6}, "threshold_shift_V": 0.501, "largest_force_left_eV_per_angstrom": 0.109, "dopants": {"Mo": {"effective_coordination_number": 3.95, "oxygen_bond_angstrom": 1.776, "share_of_its_oxygens_on_Si": 0.29, "share_of_its_oxygens_on_Hf": 0.24}, "Pr": {"effective_coordination_number": 5.54, "oxygen_bond_angstrom": 2.41, "share_of_its_oxygens_on_Si": 0.39, "share_of_its_oxygens_on_Hf": 0.17}}, "Si_O_Si_bridges": 41, "oxygens_on_one_Si": 13, "O_O_bonds": 0}, "HSE06_on_that_structure": {"vacuum_step_hafnia_less_silica_eV": -1.556, "slab_gap_eV": 3.01}, "structure_from_the_learned_potentials": {"cell_angstrom": [10.5, 10.5, 30.0], "elements": "O Si Si Si O O O Si O O O O O O O Si O O Si Si O O Si O O Si O O Si O Si O Si O Si O O O Si O O O O O Si Si O O O Si O O O O Si O O Si O O O O O Si O Si O Si Si Si O O O O Hf O O O Hf Hf O Hf O Hf Hf O O Hf O O O O Hf O O O O Hf Hf O O O Hf O O Hf O O O O Hf O Hf Hf O O Hf Hf Hf O O O O O O O O O Hf O O Hf Hf Hf Hf O O O O Hf O O O O O Pr O Pr Pr O O O O Pr O Mo O O O O O Mo O O O O O Mo O Mo", "tags": "00010101100101010011101101110001011110000001000010010101011110101100010112121211111222221212111212222222112122211212121121221211112122121122211111111111111111111111111111", "positions_angstrom": [[7.743, 0.365, 5.569], [9.655, 6.299, 8.187], [7.18, 1.645, 6.444], [10.109, 8.128, 11.771], [1.966, 5.513, 5.771], [2.778, 4.076, 9.693], [10.245, 7.582, 7.402], [2.089, 9.147, 10.355], [1.424, 0.07, 10.887], [6.762, 8.245, 5.374], [7.498, 1.3, 8.022], [3.438, 8.886, 11.136], [8.402, 5.485, 7.537], [7.082, 10.313, 10.157], [0.429, 5.288, 8.109], [10.092, 2.867, 11.735], [3.124, 0.401, 6.795], [3.268, 7.054, 7.533], [10.183, 8.916, 14.733], [2.681, 3.451, 11.15], [6.536, 7.852, 10.498], [9.973, 4.476, 5.817], [5.869, 6.438, 10.924], [0.9, 9.753, 15.438], [5.882, 6.712, 7.362], [8.789, 5.683, 11.051], [6.788, 9.156, 12.679], [7.185, 5.453, 11.082], [1.796, 0.036, 7.665], [5.55, 1.588, 6.244], [4.544, 6.226, 8.12], [1.193, 2.677, 10.983], [3.195, 3.532, 8.212], [9.498, 6.65, 12.165], [7.578, 10.491, 15.768], [10.272, 2.735, 13.288], [9.458, 4.211, 11.151], [1.057, 1.199, 8.56], [6.973, 10.341, 8.571], [4.412, 6.795, 5.235], [4.245, 4.676, 7.737], [9.366, 8.758, 5.383], [4.045, 2.17, 8.32], [3.801, 2.25, 11.273], [7.913, 9.271, 5.963], [8.308, 4.665, 6.14], [7.144, 5.593, 5.336], [2.264, 9.379, 8.71], [3.697, 9.908, 15.576], [2.872, 6.86, 5.955], [5.365, 10.351, 8.213], [4.829, 6.172, 9.703], [7.734, 9.245, 7.612], [0.929, 8.067, 10.814], [6.051, 6.814, 5.75], [9.689, 1.598, 10.728], [7.751, 3.126, 6.114], [7.345, 9.085, 11.201], [4.55, 7.601, 17.26], [3.134, 9.52, 18.328], [8.424, 2.311, 19.144], [1.903, 3.441, 7.2], [9.222, 6.487, 9.705], [0.908, 4.65, 6.676], [10.433, 7.393, 15.228], [1.456, 6.87, 15.526], [0.64, 10.018, 6.694], [0.274, 8.526, 6.203], [4.538, 0.976, 7.362], [0.674, 1.25, 10.139], [1.712, 7.989, 5.565], [10.408, 8.943, 13.149], [6.65, 3.576, 16.823], [2.207, 5.757, 22.944], [9.853, 2.274, 20.631], [10.18, 2.262, 22.737], [7.396, 1.377, 14.879], [2.208, 9.258, 22.947], [4.668, 2.253, 20.638], [4.618, 5.804, 20.583], [6.075, 0.54, 21.071], [9.896, 5.745, 20.623], [3.204, 5.689, 19.055], [3.674, 9.256, 24.344], [6.338, 0.514, 23.242], [7.453, 2.265, 22.945], [4.926, 5.763, 22.76], [6.338, 7.512, 23.243], [0.758, 2.353, 19.14], [4.969, 0.51, 24.717], [1.953, 0.863, 17.121], [7.784, 4.014, 24.761], [9.931, 9.236, 20.613], [6.058, 3.943, 21.072], [0.816, 4.043, 21.102], [7.451, 9.263, 22.947], [2.665, 7.332, 14.53], [3.674, 2.256, 24.344], [8.93, 2.262, 24.325], [10.223, 7.512, 24.692], [7.782, 0.515, 24.76], [10.179, 5.761, 22.737], [3.673, 5.757, 24.342], [4.925, 9.262, 22.761], [0.847, 7.469, 20.984], [1.943, 0.63, 19.347], [2.526, 7.506, 24.761], [6.009, 9.275, 19.097], [2.526, 4.007, 24.76], [4.969, 7.508, 24.718], [1.094, 0.507, 23.225], [8.801, 7.476, 20.918], [1.959, 7.401, 19.196], [1.094, 4.007, 23.222], [7.352, 7.36, 17.283], [2.525, 0.506, 24.765], [7.313, 4.019, 19.452], [8.93, 5.761, 24.325], [2.057, 4.04, 19.51], [3.529, 4.004, 20.912], [10.224, 4.008, 24.693], [5.898, 2.231, 19.049], [10.221, 0.511, 24.693], [4.969, 4.01, 24.718], [6.038, 7.525, 21.092], [4.926, 2.264, 22.761], [3.283, 2.368, 18.973], [8.518, 9.183, 19.13], [4.781, 9.296, 20.642], [3.53, 0.439, 20.627], [2.208, 2.256, 22.946], [7.362, 7.459, 19.447], [1.093, 7.508, 23.222], [8.93, 9.261, 24.325], [7.402, 0.456, 19.313], [7.453, 5.762, 22.946], [1.498, 5.273, 15.521], [8.762, 4.019, 20.939], [7.784, 7.511, 24.759], [6.338, 4.012, 23.243], [10.179, 9.262, 22.737], [0.747, 5.707, 19.076], [0.827, 0.558, 21.067], [7.537, 0.53, 17.266], [1.807, 7.707, 16.982], [4.626, 2.061, 16.965], [6.0, 5.726, 19.191], [1.104, 2.994, 15.251], [3.892, 5.226, 14.336], [3.53, 7.693, 20.488], [6.225, 9.547, 15.63], [7.729, 4.262, 14.311], [2.713, 4.179, 12.562], [4.566, 8.594, 13.058], [2.646, 1.552, 13.956], [7.812, 3.11, 15.538], [0.846, 9.313, 19.136], [3.343, 3.47, 16.037], [5.031, 0.459, 13.142], [9.426, 3.128, 16.226], [8.954, 8.951, 11.027], [2.372, 9.65, 16.623], [8.824, 0.49, 20.825], [5.712, 6.806, 14.933], [8.812, 9.592, 15.248], [5.086, 3.056, 13.982], [5.016, 6.393, 12.296], [4.118, 1.896, 13.081], [8.478, 5.703, 19.117], [5.956, 7.828, 16.343]]}, "structure_after_r2SCAN": {"cell_angstrom": [10.5, 10.5, 30.0], "elements": "O Si Si Si O O O Si O O O O O O O Si O O Si Si O O Si O O Si O O Si O Si O Si O Si O O O Si O O O O O Si Si O O O Si O O O O Si O O Si O O O O O Si O Si O Si Si Si O O O O Hf O O O Hf Hf O Hf O Hf Hf O O Hf O O O O Hf O O O O Hf Hf O O O Hf O O Hf O O O O Hf O Hf Hf O O Hf Hf Hf O O O O O O O O O Hf O O Hf Hf Hf Hf O O O O Hf O O O O O Pr O Pr Pr O O O O Pr O Mo O O O O O Mo O O O O O Mo O Mo", "tags": "00010101100101010011101101110001011110000001000010010101011110101100010112121211111222221212111212222222112122211212121121221211112122121122211111111111111111111111111111", "positions_angstrom": [[7.743, 0.365, 5.569], [9.655, 6.299, 8.187], [7.18, 1.645, 6.444], [10.243, 8.113, 11.674], [1.966, 5.513, 5.771], [2.729, 4.124, 9.665], [10.245, 7.582, 7.402], [2.176, 9.149, 10.344], [1.438, 0.034, 10.884], [6.762, 8.245, 5.374], [7.498, 1.3, 8.022], [3.56, 8.997, 11.084], [8.402, 5.485, 7.537], [7.165, 10.317, 10.146], [0.429, 5.288, 8.109], [10.161, 2.849, 11.74], [3.124, 0.401, 6.795], [3.268, 7.054, 7.533], [10.612, 9.012, 14.587], [2.714, 3.489, 11.124], [6.696, 7.845, 10.345], [9.973, 4.476, 5.817], [5.989, 6.477, 10.842], [1.439, 9.82, 15.103], [5.882, 6.712, 7.362], [8.868, 5.675, 11.072], [7.06, 9.024, 12.595], [7.262, 5.447, 11.066], [1.796, 0.036, 7.665], [5.55, 1.588, 6.244], [4.544, 6.226, 8.12], [1.262, 2.638, 11.006], [3.195, 3.532, 8.212], [9.591, 6.677, 12.144], [8.0, 10.624, 15.474], [10.369, 2.674, 13.289], [9.558, 4.213, 11.179], [1.057, 1.199, 8.56], [6.973, 10.341, 8.571], [4.412, 6.795, 5.235], [4.245, 4.676, 7.737], [9.366, 8.758, 5.383], [4.045, 2.17, 8.32], [3.904, 2.352, 11.086], [7.913, 9.271, 5.963], [8.308, 4.665, 6.14], [7.144, 5.593, 5.336], [2.264, 9.379, 8.71], [4.205, 10.104, 15.252], [2.872, 6.86, 5.955], [5.365, 10.351, 8.213], [4.882, 6.176, 9.69], [7.734, 9.245, 7.612], [1.092, 7.986, 10.772], [6.051, 6.814, 5.75], [9.733, 1.597, 10.733], [7.751, 3.126, 6.114], [7.53, 9.041, 11.095], [5.133, 7.801, 17.036], [3.766, 9.845, 17.96], [9.004, 2.485, 18.787], [1.903, 3.441, 7.2], [9.273, 6.464, 9.713], [0.908, 4.65, 6.676], [10.905, 7.503, 15.098], [1.952, 7.022, 15.345], [0.64, 10.018, 6.694], [0.274, 8.526, 6.203], [4.538, 0.976, 7.362], [0.709, 1.225, 10.145], [1.712, 7.989, 5.565], [10.58, 8.994, 12.997], [7.159, 3.621, 16.286], [2.773, 5.948, 22.587], [10.431, 2.46, 20.274], [10.746, 2.453, 22.381], [7.909, 1.45, 14.502], [2.774, 9.449, 22.59], [5.234, 2.445, 20.29], [5.209, 5.99, 20.22], [6.65, 0.746, 20.715], [10.47, 5.935, 20.267], [3.787, 5.872, 18.71], [4.24, 9.447, 23.988], [6.904, 0.704, 22.886], [8.019, 2.456, 22.588], [5.491, 5.954, 22.404], [6.904, 7.702, 22.886], [1.336, 2.546, 18.795], [5.534, 0.701, 24.36], [2.368, 1.07, 16.764], [8.35, 4.204, 24.404], [10.513, 9.436, 20.243], [6.628, 4.147, 20.73], [1.39, 4.233, 20.741], [8.017, 9.454, 22.591], [3.115, 7.462, 14.294], [4.239, 2.447, 23.988], [9.496, 2.453, 23.968], [10.789, 7.703, 24.335], [8.348, 0.705, 24.403], [10.745, 5.952, 22.381], [4.238, 5.948, 23.986], [5.491, 9.453, 22.405], [1.416, 7.654, 20.641], [2.526, 0.831, 19.009], [3.091, 7.697, 24.404], [6.602, 9.448, 18.799], [3.092, 4.198, 24.404], [5.535, 7.699, 24.361], [1.66, 0.698, 22.869], [9.379, 7.685, 20.544], [2.53, 7.558, 18.866], [1.66, 4.198, 22.866], [7.942, 7.519, 16.948], [3.091, 0.697, 24.409], [7.901, 4.204, 19.128], [9.496, 5.952, 23.968], [2.641, 4.218, 19.144], [4.098, 4.185, 20.55], [10.79, 4.199, 24.337], [6.478, 2.467, 18.715], [10.787, 0.702, 24.336], [5.535, 4.201, 24.362], [6.61, 7.692, 20.738], [5.492, 2.454, 22.405], [3.864, 2.517, 18.623], [9.11, 9.406, 18.747], [5.34, 9.481, 20.304], [4.104, 0.629, 20.307], [2.774, 2.446, 22.59], [7.943, 7.664, 19.084], [1.659, 7.699, 22.866], [9.495, 9.452, 23.968], [7.957, 0.65, 18.993], [8.018, 5.953, 22.589], [2.033, 5.426, 15.394], [9.334, 4.2, 20.595], [8.35, 7.702, 24.403], [6.904, 4.203, 22.887], [10.745, 9.452, 22.381], [1.324, 5.887, 18.727], [1.397, 0.75, 20.71], [7.772, 0.738, 16.934], [2.375, 7.91, 16.737], [5.266, 2.165, 16.651], [6.579, 5.892, 18.824], [1.625, 3.148, 14.977], [4.302, 5.309, 14.152], [4.108, 7.887, 20.126], [6.724, 9.598, 15.266], [8.274, 4.416, 13.895], [2.773, 4.183, 12.558], [4.771, 8.736, 12.957], [3.095, 1.591, 13.788], [8.416, 3.216, 15.072], [1.455, 9.496, 18.788], [3.856, 3.562, 15.757], [5.444, 0.551, 12.739], [9.95, 3.33, 15.936], [9.136, 8.942, 10.856], [2.878, 9.887, 16.319], [9.398, 0.677, 20.489], [6.156, 6.776, 14.728], [9.343, 9.767, 15.231], [5.485, 3.198, 13.562], [5.153, 6.515, 12.215], [4.494, 1.963, 12.801], [9.057, 5.888, 18.78], [6.494, 7.898, 16.032]]}, "notes_on_the_results": {"known_limit": "Where our DFT code holds a lanthanide's 4f shell in the core, it uses pslibrary's PAW files with an added f projector. That projector was set by agreement with VASP, so a repeat in VASP isn't wholly independent. "}, "run_times": ["melt and quench of 2 cells with the learned potential PET-MAD, 64 runs (170 atoms): 4,188 to 8,327 s each on 4 vCPUs (AMD EPYC).", "r²SCAN relaxation in our DFT code, 128 runs (170 atoms): 178 to 1,289 s each on 16 vCPUs (AMD EPYC, Intel Xeon).", "HSE06 single point in our DFT code, 4 runs (170 atoms): 519 to 1,327 s each on 16 vCPUs (AMD EPYC, Intel Xeon)."]}